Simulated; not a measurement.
{"formula": "Y2MgSn", "space_group": "P4/mmm", "property": "plasma frequency and Fermi velocity", "method": {"name": "r²SCAN", "program": "The DFT code and BoltzTraP2 26.3.1", "known_error": "In our tests on 28 metals, its plasma frequencies missed the measured ones by 13% in the median and were mostly too high, most of all in the magnets Fe and FeSn, at 1.7 and 2.6 times the measured."}, "notes": ["BoltzTraP2 interpolated the bands from 1575 irreducible k-points. The sums over the Fermi surface are at 300 K, without spin–orbit coupling. The plasma frequency is Drude's, unscreened. All electrons are taken to have one mean free path λ, which isn't calculated. Correlations that make electrons heavier are left out.", "These are the figures of the magnetic order that is given, and can change much with that order.", "The remaining notes are on the crystal's structure and ground state.", "r²SCAN can give a metal moments that are too large, or that the real one lacks, and can choose the wrong order."], "values": {"plasma_frequency_eV": 3.47, "rms_fermi_velocity_1e5_m_per_s": 4.63, "resistivity_times_mean_free_path_1e-16_ohm_m2": 21.3, "lowest_plasma_frequency_eV": 2.98, "highest_plasma_frequency_eV": 3.69, "resistivity_times_mean_free_path_along_best_axis_1e-16_ohm_m2": 19.0, "resistivity_times_mean_free_path_along_worst_axis_1e-16_ohm_m2": 28.3}, "structure": {"cell": {"a": 4.892, "c": 4.42}, "sites": [["Y", "2e", 0, 0.5, 0.5], ["Mg", "1a", 0, 0, 0], ["Sn", "1c", 0.5, 0.5, 0]], "relaxed_in": "r²SCAN", "starting_structure": "a calculated one from the Alexandria database"}, "ground_state": {"method": "r²SCAN", "program": "dft", "energy_above_hull_meV_per_atom": 109, "magnetic_order": "antiferromagnetic"}, "notes_on_the_results": {"notes": ["The plasma frequency is 3.69 eV in the ab plane and 2.98 along c, with a root mean square of 3.47. On their own k-mesh, these sums have 0.57 states per eV and atom at the Fermi level.", "The resistivity times λ is 19.0 × 10⁻¹⁶ Ω m² in the ab plane and 28.3 along c, with a harmonic mean of 21.3."]}, "run_times": {"this_property": ["r²SCAN single point with band energies, 10 runs (8 atoms, 980 k-points, spin-polarised): from 18 s (bands at 50 k-points) to 95 s (bands at 788 k-points) on 16 vCPUs, summing to 6.4 min.", "BoltzTraP2, band interpolation and Boltzmann transport, 5 runs (8 atoms, 10 bands): from 6 s (50 irreducible k-points) to 18 s (1,575 irreducible k-points) on 4 vCPUs, summing to 44 s.", "Together these used 1.8 vCPU-hours."]}}